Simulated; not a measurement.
{"formula": "TiV3C2P2", "space_group": "P3m1", "property": "relaxed structure and formation energy", "method": {"name": "r²SCAN", "program": "dft", "known_error": "On compounds other than oxides and halides in our tests, it missed measured formation enthalpies by 0.06 eV per atom and volumes by 1.6% on average. Its competing phases and elements may have used any of our builds. Put on one zero, their energies agreed within 0.13 meV per atom in nine of ten, but about one magnetic run in fifty ended in another state."}, "notes": ["A learned potential took the relaxation's first steps, and DFT finished it. No distortion of lower symmetry was looked for, except any that an order of spins or orbitals brings, so the crystal may be unstable against one.", "The hull is built from a list of measured and predicted phases of these elements, in the same method. Most of those were relaxed by a learned potential and then loosely by DFT, which in a few left the potential's cell as it was.", "In our tests the cohesive energies of 22 transition metals missed by 0.4 eV per atom on average, and a compound carries its elements' errors in proportion.", "The states at the Fermi level are averaged over about 0.1 eV.", "A label such as V1 counts that element's sites, in the structure's order.", "The formation energy is relative to ω-Ti (lower in r²SCAN than its usual form), bcc V, graphite and black P (measured enthalpies usually start from red P or else from white P, which lies higher).", "Our list of phases has no other structure of this formula, so none was compared."], "values": {"formation_energy_eV_per_atom": -0.881, "energy_above_hull_meV_per_atom": 0, "cohesive_energy_eV_per_atom": 5.97, "band_gap_eV": 0.0, "states_at_fermi_level_per_eV_per_atom": 0.35, "unenhanced_sommerfeld_coefficient_mJ_per_K2_per_mol_of_atoms": 0.84, "density_g_per_cm3": 5.23, "volume_Å3_per_atom": 11.37, "magnetic_order": "none", "dimensions_of_bonding": 3, "is_polar": true, "nearest_neighbours_Å": {"V–C": 2.07, "Ti–C": 2.12, "V–P": 2.41}, "neighbours": {"Ti": "3 C at 2.12 Å, 3 P at 2.51 Å, 4 V (3 at 2.86 and 1 at 3.39 Å) and 6 Ti at 3.09 Å [TiC₃P₃ octahedron, angles 76 to 95°]", "V1": "3 C at 2.08 Å, 3 P at 2.41 Å, 9 V (3 at 2.77 and 6 at 3.09 Å) and 1 Ti at 3.39 Å [VC₃P₃ octahedron, angles 80 to 96°]", "V2": "3 C at 2.07 Å, 3 P at 2.42 Å and 10 V (3 at 2.77, 6 at 3.09 and 1 at 3.25 Å) [VC₃P₃ octahedron, angles 79 to 97°]", "V3": "3 C at 2.09 Å, 3 P at 2.41 Å, 3 Ti at 2.86 Å and 7 V (6 at 3.09 and 1 at 3.25 Å) [VC₃P₃ octahedron, angles 80 to 96°]", "C1": "6 V (3 at 2.07 and 3 at 2.08 Å)", "C2": "3 V at 2.09 Å and 3 Ti at 2.12 Å", "P1": "6 V (3 at 2.41 and 3 at 2.42 Å)", "P2": "3 V at 2.41 Å and 3 Ti at 2.51 Å"}, "lowest_mixture_of_other_formulas": [{"formula": "V2CP", "space_group": "P6_3/mmc", "share_of_atoms": 0.5, "formation_energy_eV_per_atom": -0.783, "structure_is_from": "the Materials Project"}, {"formula": "TiVCP", "space_group": "P-3m1", "share_of_atoms": 0.5, "formation_energy_eV_per_atom": -0.972, "structure_is_from": "our own calculations"}], "energy_above_that_mixture_meV_per_atom": -4}, "structure": {"cell": {"a": 3.092, "c": 10.984}, "sites": [["Ti", "1a", 0, 0, 0], ["V", "1a", 0, 0, 0.3084], ["V", "1b", "1/3", "2/3", 0.5009], ["V", "1b", "1/3", "2/3", 0.7971], ["C", "1c", "2/3", "1/3", 0.4054], ["C", "1c", "2/3", "1/3", 0.8953], ["P", "1a", 0, 0, 0.6501], ["P", "1b", "1/3", "2/3", 0.1612]], "relaxed_in": "r²SCAN", "before_relaxation": {"source": "a calculated one from the Open Quantum Materials Database", "space_group": "P3m1", "cell": {"a": 3.09, "c": 11.039}, "sites": [["Ti", "1a", 0, 0, 0], ["V", "1a", 0, 0, 0.3086], ["V", "1b", "1/3", "2/3", 0.5003], ["V", "1b", "1/3", "2/3", 0.7976], ["C", "1c", "2/3", "1/3", 0.4051], ["C", "1c", "2/3", "1/3", 0.8946], ["P", "1a", 0, 0, 0.6496], ["P", "1b", "1/3", "2/3", 0.1612]]}}, "notes_on_the_results": {"notes": ["Through its 3 C and 3 P, Ti shares a face with 1 V, edges with 6 Ti and 3 V, and corners with 9 V. Through its 3 C and 3 P, V1 shares a face with 1 Ti, edges with 9 V, and corners with 6 Ti and 3 V (V–C–V 180°). Through its 3 C and 3 P, V2 shares a face with 1 V, edges with 9 V, and corners with 9 V (V–C/P–V 137 to 180°). Through its 3 C and 3 P, V3 shares a face with 1 V, edges with 3 Ti and 6 V, and corners with 3 Ti and 6 V (V–P–V 137°).", "No lower state came from starting with parallel or opposed spins."]}, "run_times": {"relaxation_and_ground_state": ["The learned potential PET-OMat, first guess at the structure, which DFT may not use (8 atoms): 10 s on 4 vCPUs (AMD EPYC).", "r²SCAN single point, 9 runs: from 6 s (8 atoms, 450 k-points, light settings) to 23 s (16 atoms, 225 k-points, spin-polarised, light settings) on 4 vCPUs (AMD EPYC), summing to 1.8 min.", "r²SCAN single point, 2 runs (16 atoms, 288 k-points, spin-polarised, light settings): 14 to 23 s each on 16 vCPUs (AMD EPYC).", "r²SCAN relaxation (8 atoms, 576 k-points, 5 steps): 7 s on 16 vCPUs (AMD EPYC).", "r²SCAN single point with band energies (8 atoms, 676 k-points, bands at 256 k-points): 9 s on 16 vCPUs (AMD EPYC).", "Together these used 22 vCPU-minutes."]}}